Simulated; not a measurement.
{"formula": "Cr2Ni9Sn", "space_group": "P4/mmm", "property": "Mössbauer parameters", "of": {"nucleus": "119Sn"}, "method": {"name": "r²SCAN", "program": "dft", "known_error": "In our tests its isomer shifts missed 27 measured ones by 0.12 mm/s on average, and its splittings were typically a quarter off, and too large for tin(II)."}, "notes": ["The parameters are for atoms at rest. Velocities are for the γ ray of 23.87 keV. The splitting has the sign of eQVzz, for the excited level's tabulated quadrupole moment Q of −132 mb (Stone, IAEA, INDC(NDS)-0833, 2021).", "The hyperfine field rests on the calculated magnetic order, leaves out its orbital and dipolar parts, and isn't given as a value. At Sb in Pd₂MnSb it was 15% too large (Phys. Rev. C 13, OSTI 7362589).", "The isomer shift is against CaSnO₃ or SnO₂, from the density at the nucleus by a straight line that is fitted to the measured shifts of 27 sites. How well it ranks similar crystals hasn't been tested.", "Spin–orbit coupling is left out, which can move the gradients at and beside Sn. In our tests it moved some heavy elements' by next to nothing, and Bi's in Bi₂Se₃ by over half.", "The gradients are those of the magnetic state, whose order, uneven filling of the orbitals or slight distortion can give a site a gradient or an asymmetry that the structure's symmetry forbids.", "The remaining notes are on the crystal's structure and ground state.", "r²SCAN puts the magnetic metals Cr, Fe and Co too low in energy beside many of their compounds, so one that has been made can seem unstable, most of all where that element is among its competing phases.", "r²SCAN can give a metal moments that are too large, or that the real one lacks, and can choose the wrong order."], "values": {"sites": {"Sn": {"isomer_shift_mm_per_s": 1.38, "quadrupole_splitting_mm_per_s": -0.1, "Vzz_1e21_V_per_m2": 1.21, "asymmetry": 0, "Vzz_axis": "along c", "contact_hyperfine_field_T": null}}}, "structure": {"cell": {"a": 3.589, "c": 10.715}, "sites": [["Cr", "2g", 0, 0, 0.3387], ["Ni", "1c", 0.5, 0.5, 0], ["Ni", "2e", 0, 0.5, 0.5], ["Ni", "2h", 0.5, 0.5, 0.3385], ["Ni", "4i", 0, 0.5, 0.1782], ["Sn", "1a", 0, 0, 0]], "relaxed_in": "r²SCAN", "starting_structure": "a calculated one from the Alexandria database"}, "ground_state": {"method": "r²SCAN", "program": "dft", "energy_above_hull_meV_per_atom": 30, "magnetic_order": "ferromagnetic"}, "notes_on_the_results": {"notes": ["At Sn the calculation gives a contact hyperfine field of −11.5 T, counted as positive along the crystal's net spin moment.", "By Löwdin's projections, Sn's valence shell holds 1.45 s and 3.10 p electrons, of which the p orbital along the axis of Vzz holds 1.06 electrons, and the two across it 1.02 each on average. These counts move charge from anions to cations, so they compare only between sites with like neighbours, and to about 0.03 electron. In our tests an imbalance of under 0.2 electron followed the gradient poorly. In a few test crystals an s electron was worth about +3.6 mm/s of shift, and a p electron −0.4."]}, "run_times": {"this_property": ["r²SCAN single point with electric field gradients, 2 runs (12 atoms, spin-polarised): 46 s (600 k-points) and 76 s (1,296 k-points) on 16 vCPUs (AMD EPYC).", "r²SCAN single point (12 atoms, 784 k-points, spin-polarised): 47 s on 16 vCPUs (AMD EPYC).", "Together these used 45 vCPU-minutes."]}}